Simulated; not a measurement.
{"formula": "Y6InGe2Se3", "space_group": "C2/m", "property": "orbital make-up of the electronic states", "method": {"name": "r²SCAN+rVV10, with Löwdin's projections of the states", "program": "our DFT code", "known_error": "In our tests on 61 crystals, our DFT code and VASP agreed within 0.05 eV on a centre and 1 point on a share nine times in ten, but another choice of orbitals often changes a share by 10 to 60% of itself, and typically moves a centre by 0.1 eV, or by 0.3 for an early metal's d and 0.7 for a metal's p."}, "notes": ["Our DFT code projects the states on free atoms' orbitals, made orthogonal by Löwdin's method, and our own script averages over energy, so counts and shares are approximate.", "A shell's centre is the mean energy of the middle 80% of its filled states, over all its element's atoms, and its marks are the means around their 10% and 90% points. Its count includes its share of the bonds, so a formally empty shell has one too.", "Energies are from the Fermi level, and states are counted down to −17 eV. A shell may have gaps between its marks, so its centre is a mean and needn't be a level. Weight in a distant band can pull a mark far out, and the centre too.", "Densities of states are of both spins, and are converged to about 5%, except beside narrow peaks and in dips. Those at the Fermi level are averaged over about 0.1 eV, so beside a steep edge they take in its tail.", "The rest of the states lies in shells that aren't named, such as most elements' outer s, or in no orbital, as between the atoms. Most metals' empty p shells aren't projected on, so their neighbours' counts and shares take in part of that weight.", "The d shell of Y is wide enough to take in part of the neighbours' states, so its weight in the filled states and at the Fermi level can be too high.", "These states are calculated without spin–orbit coupling, which would split In 5p and Se 4p."], "structure": {"cell": {"a": 18.278, "b": 4.102, "c": 8.416, "beta": 105.86}, "sites": [["Y", "4i", 0.1713, 0, 0.571], ["Y", "4i", 0.1706, 0, 0.0907], ["Y", "4i", 0.5006, 0, 0.2628], ["In", "2a", 0, 0, 0], ["Ge", "4i", 0.3355, 0, 0.6727], ["Se", "2c", 0, 0, 0.5], ["Se", "4i", 0.333, 0, 0.1717]], "relaxed_in": "r²SCAN+rVV10", "starting_structure": "a calculated one from the Alexandria database"}, "values": {"filled_shells": {"Y 4d": {"electrons_per_atom": 2.0, "centre_eV": -2.66, "lower_mark_eV": null, "upper_mark_eV": -0.4}, "In 5s": {"electrons_per_atom": 1.2, "centre_eV": -5.51, "lower_mark_eV": -6.3, "upper_mark_eV": -4.0}, "In 5p": {"electrons_per_atom": 2.3, "centre_eV": -1.26, "lower_mark_eV": -3.9, "upper_mark_eV": -0.3}, "Ge 4s": {"electrons_per_atom": 1.4, "centre_eV": -8.09, "lower_mark_eV": -8.5, "upper_mark_eV": -6.9}, "Ge 4p": {"electrons_per_atom": 3.2, "centre_eV": -1.68, "lower_mark_eV": -2.9, "upper_mark_eV": -0.7}, "Se 4p": {"electrons_per_atom": 4.6, "centre_eV": -4.38, "lower_mark_eV": -5.3, "upper_mark_eV": -3.3}}, "states_at_the_fermi_level_per_eV_per_atom": 0.34, "mean_states_per_eV_per_atom_in_ranges_from_the_fermi_level": {"−1.5 to 0 eV": 0.5, "−0.3 to 0 eV": 0.4, "0 to 0.3 eV": 0.31, "0 to 1.5 eV": 0.36}, "shares_at_the_fermi_level_percent": {"Y 4d": 63, "In 5p": 18, "Ge 4p": 13, "Se 4p": 3, "the rest": 3}, "states_at_the_fermi_level_per_eV_per_atom_of_its_element": {"Y 4d": 0.43, "In 5s": 0.004, "In 5p": 0.75, "Ge 4s": 0.005, "Ge 4p": 0.26, "Se 4p": 0.041}}, "ground_state": {"method": "r²SCAN+rVV10", "program": "our DFT code", "energy_above_hull_meV_per_atom": 95, "magnetic_order": "none"}, "notes_on_the_results": {"notes": ["Part of Y 4d lies far down, among the s bands, which pull its lower mark down to −8.1 eV, so that isn't given as a value.", "Within 1.5 eV of the Fermi level the density of states, per eV and atom and averaged over about 0.1 eV, is highest (0.78) at the lower end of that range. Within 1.5 eV of the Fermi level it is lowest (0.26) at +0.35 eV."]}, "run_times": {"this_property": ["Our DFT code, r²SCAN+rVV10 single point with density of states (12 atoms, 405 k-points, 2,312-point k-mesh for the density of states): 3.5 min on 16 vCPUs (Intel Xeon)."]}}